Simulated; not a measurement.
{"formula": "Na2BaSi2O6", "space_group": "P2_1", "property": "electric field gradients and quadrupole couplings", "method": {"name": "r²SCAN", "program": "dft", "known_error": "In our tests on 74 crystals, 83 quadrupole couplings of various elements lay typically 10% from the measured ones, and within 25% four times in five, though small ones can be far off."}, "notes": ["The gradients are for atoms at rest. Vzz is the tensor's principal value of largest size. A coupling is the size of eQVzz/h, for the isotope's tabulated quadrupole moment Q (Stone, IAEA, INDC(NDS)-0833, 2021). A site's number counts its element's sites in the structure's order.", "The remaining notes are on the crystal's structure and ground state.", "The gap in r²SCAN is typically 20 to 30% too narrow, by our tests."], "caution": "Some of these results are doubtful; see the notes after them.", "structure": {"cell": {"a": 5.708, "b": 4.77, "c": 11.366, "beta": 91.47}, "sites": [["Na", "2a", 0.1818, -0.0022, 0.4851], ["Na", "2a", 0.3006, 0.5, 0.3211], ["Ba", "2a", 0.2518, 1.0121, 0.0971], ["Si", "2a", 0.2206, 0.9488, 0.8042], ["Si", "2a", 0.3218, 0.4567, 0.652], ["O", "2a", 0.0128, 0.5282, 0.1276], ["O", "2a", 0.1739, 0.6247, 0.7549], ["O", "2a", 0.2248, 0.5182, 0.5214], ["O", "2a", 0.2532, 0.1224, 0.679], ["O", "2a", 0.4024, 0.002, 0.3221], ["O", "2a", 0.4572, 0.9756, 0.8826]], "relaxed_in": "r²SCAN", "starting_structure": "a measured one from the Crystallography Open Database"}, "values": {"sites": {"Na1": {"Vzz_1e21_V_per_m2": -0.91, "asymmetry": 0.92, "Vzz_axis": "at 14° to its shortest bond (to O)", "isotope": "23Na", "quadrupole_coupling_size_MHz": 2.28, "highest_NQR_line_MHz": 1.29}, "Na2": {"Vzz_1e21_V_per_m2": 1.27, "asymmetry": 0.14, "Vzz_axis": "at 87° to its shortest bond (to O)", "isotope": "23Na", "quadrupole_coupling_size_MHz": 3.19, "highest_NQR_line_MHz": 1.6}, "Ba": {"Vzz_1e21_V_per_m2": 10.1, "asymmetry": 0.08, "isotope": "137Ba", "quadrupole_coupling_size_MHz": 57.8, "highest_NQR_line_MHz": 28.9}, "Si1": {"Vzz_1e21_V_per_m2": 3.45, "asymmetry": 1.0}, "Si2": {"Vzz_1e21_V_per_m2": -4.17, "asymmetry": 0.75}, "O1": {"Vzz_1e21_V_per_m2": 3.21, "asymmetry": 0.53, "isotope": "17O", "quadrupole_coupling_size_MHz": 1.99, "highest_NQR_line_MHz": 0.569}, "O2": {"Vzz_1e21_V_per_m2": 6.67, "asymmetry": 0.48, "isotope": "17O", "quadrupole_coupling_size_MHz": 4.13, "highest_NQR_line_MHz": 1.19}, "O3": {"Vzz_1e21_V_per_m2": 4.34, "asymmetry": 0.16, "isotope": "17O", "quadrupole_coupling_size_MHz": 2.68, "highest_NQR_line_MHz": 0.801}, "O4": {"Vzz_1e21_V_per_m2": 7.01, "asymmetry": 0.27, "isotope": "17O", "quadrupole_coupling_size_MHz": 4.34, "highest_NQR_line_MHz": 1.28}, "O5": {"Vzz_1e21_V_per_m2": 4.16, "asymmetry": 0.54, "isotope": "17O", "quadrupole_coupling_size_MHz": 2.57, "highest_NQR_line_MHz": 0.735}, "O6": {"Vzz_1e21_V_per_m2": 3.47, "asymmetry": 0.27, "isotope": "17O", "quadrupole_coupling_size_MHz": 2.15, "highest_NQR_line_MHz": 0.635}}}, "ground_state": {"method": "r²SCAN", "program": "dft", "energy_above_hull_meV_per_atom": 8, "magnetic_order": "none"}, "notes_on_the_results": {"notes": ["Where the asymmetry is near 1, Vzz's sign and axis say little."]}, "run_times": {"this_property": ["r²SCAN single point with electric field gradients (22 atoms, 120 k-points): 10 s on 16 vCPUs (AMD EPYC)."]}}